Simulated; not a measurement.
{"formula": "K2ThGeTe4", "space_group": "P2/m", "property": "effective masses", "method": {"name": "r²SCAN+rVV10 without spin–orbit coupling or phonons, as the bare bands' conductivity masses, averaged over each edge's carriers at 300 K", "program": "The DFT code and BoltzTraP2 26.3.1", "known_error": "We have no test on the bands of thorium, whose masses depend strongly on the functional."}, "notes": ["A carrier's mass is the harmonic mean over directions.", "The distance to the next band is the least at one k-point, among the states within 0.1 eV of the edge.", "In reality an actinide's 5f bands are much changed by spin–orbit coupling and by correlation, which are left out, so the figures for any edge that is made of them are only a rough guide.", "Coordinates of k are in the reciprocal axes of the conventional cell.", "The remaining notes are on the crystal's structure and ground state.", "The gap in r²SCAN+rVV10 is typically 20 to 30% too narrow, by our tests."], "structure": {"cell": {"a": 7.804, "b": 4.526, "c": 8.426, "beta": 107.7}, "sites": [["K", "1a", 0, 0, 0], ["K", "1e", 0.5, 0.5, 0], ["Th", "1f", 0, 0.5, 0.5], ["Ge", "1g", 0.5, 0, 0.5], ["Te", "2m", 0.2457, 0, 0.7119], ["Te", "2n", 0.2695, 0.5, 0.2953]], "relaxed_in": "r²SCAN+rVV10", "starting_structure": "a calculated one from the Alexandria database"}, "values": {"electron_mass_mₑ": 0.84, "electron_masses_by_direction_mₑ": {"along b": 0.49, "along [101]": 0.66, "at 5° from [10−1]": 19}, "electron_density_of_states_mass_mₑ": 1.5, "effective_density_of_conduction_states_at_300_K_per_cm3": 4.5e+19, "conduction_bottom_at": "Γ", "distance_to_the_next_conduction_band_eV": 0.5, "hole_mass_mₑ": 1.3, "hole_masses_by_direction_mₑ": {"along b": 0.82, "at 2° from a": 0.98, "at 2° from the normal to the ab plane": 11}, "hole_density_of_states_mass_mₑ": 4.8, "effective_density_of_valence_states_at_300_K_per_cm3": 2.6e+20, "valence_top_at": "zone-boundary point k = (0, 0.5, 0)", "distance_to_the_next_valence_band_eV": 0.2}, "ground_state": {"method": "r²SCAN+rVV10", "program": "dft", "energy_above_hull_meV_per_atom": 55, "magnetic_order": "none"}, "run_times": {"this_property": ["r²SCAN+rVV10 single point with band energies, 6 runs (8 atoms, 32 k-points): from 10 s (bands at 63 k-points) to 22 s (bands at 320 k-points) on 16 vCPUs (Intel Xeon), summing to 87 s.", "BoltzTraP2, band interpolation and Boltzmann transport (8 atoms, 3 bands, 638 irreducible k-points): 24 s on 4 vCPUs (Intel Xeon).", "Together these used 25 vCPU-minutes."]}}